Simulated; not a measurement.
{"formula": "HfZnAl", "space_group": "P-6m2", "property": "optical response and colour of a metal", "method": {"name": "r²SCAN", "program": "dft", "known_error": "In our tests on 21 metals, its reflectance near 633 nm missed the measured one by 4 percentage points in the median, but by 19 to 28 in copper, TiN and AuAl₂, and in an earlier test by 38 in VN."}, "notes": ["The spectrum is that of independent particles, without local fields or spin–orbit coupling. The free electrons' damping isn't calculated, but taken as 0.1 eV. The transitions between bands are smeared by 0.1 eV, and their lifetimes, which would smooth peaks and dips, are left out.", "A reflectance is a flat surface's at normal incidence, and the colour is that of its mirror reflection in daylight. They and ε are means over polarisations. The film is free-standing and has that mean ε, and the sunlight is AM1.5G. The sphere is far smaller than the wavelength, and a value for a range is a mean over photon energy. The dip is the lowest clear local minimum from 390 to 750 nm, and its place is only rough.", "The lowest plasmon is taken as the first energy at which ε₁ rises through zero with an ε₂ under 2, or under 5 if that zero is sharp. The strongest peak of energy loss can lie far higher. Over 8 eV ε₁ often grazes zero, so the plasmon can be many eV wide, and another zero could have counted. Its energy hasn't been tested against measurement."], "caution": "The crystal's structure or ground state is in some doubt; see the notes after the results.", "structure": {"cell": {"a": 4.311, "c": 3.146}, "sites": [["Hf", "1a", 0, 0, 0], ["Zn", "1d", "1/3", "2/3", 0.5], ["Al", "1f", "2/3", "1/3", 0.5]], "relaxed_in": "r²SCAN", "starting_structure": "a calculated one from the Alexandria database"}, "values": {"unscreened_plasma_energy_of_free_electrons_eV": 4.29, "least_unscreened_plasma_energy_over_polarisations_eV": 3.2, "polarisation_of_plasmon_and_onset": "along c", "lowest_plasmon_eV": 16.38, "interband_onset_eV": null, "reflectance_percent": {"450 nm": 45, "550 nm": 47, "633 nm": 49, "650 nm": 50}, "permittivity_at_633_nm": {"ε1": 5.3, "ε2": 19}, "dip_in_reflectance": {"wavelength_nm": 460, "reflectance_percent": 45}, "interband_ε2": {"0.5 eV": 20, "0.75 eV": 19, "1 eV": 22, "1.25 eV": 24, "1.5 eV": 21, "2 eV": 18, "3 eV": 16, "5 eV": 13}, "colour_CIELAB": {"L*": 74, "a*": 2, "b*": 2, "C*": 2}, "sunlight_absorbed_by_an_opaque_piece_percent": 48, "daylight_through_a_10_nm_film_percent": 26, "width_of_hyperbolic_range_eV": 0.0, "absorption_of_a_small_sphere_in_water_um2_per_um3": {"400 to 700 nm": 12, "700 to 1350 nm": 5.4}, "mean_interband_ε2_from_800_to_2500_nm": 21}, "ground_state": {"method": "r²SCAN", "program": "dft", "energy_above_hull_meV_per_atom": 18, "magnetic_order": "none"}, "notes_on_the_results": {"notes": ["The free electrons' plasma energy is 4.29 eV (3.2 across c and 5.9 along c). The plasmon is given for light polarised along c, where the crystal conducts best. That polarisation's ε₁ first rises through zero at 1.73 eV, but with an ε₂ of 18 that is too damped to count as a plasmon. The lowest zero that is sharp, or has little loss, is the plasmon at 16.38 eV.", "Up to 8 eV, the mean ε₂ of the transitions between bands has a local peak of 24 at 1.2 eV. For light polarised along c, the ε₂ of the transitions between bands is already over 1 at 0.3 eV, the lowest energy that is looked at, so no onset is given. A clear window, in which it stays under 1 just above the plasmon, is looked for only where the plasmon lies under 5 eV.", "The absorption of a small sphere of it in water has no strong, clear peak between 0.5 and 5 eV, but rises to 42 μm² per μm³ by 5 eV. The sphere's plasmon needs ε₁ near −3.5 and a small ε₂.", "From 0.58 eV to 1.73 eV, ε₁ is negative for one polarisation and positive for another, and that is the widest of several such stretches. But to count as hyperbolic it has to be larger in size than ε₂ in both, and no such range is 0.05 eV wide. Within that stretch it comes nearest at 0.95 eV, where ε is 13 + 25i across c and −10 + 20i along c.", "The remaining notes are on the crystal's structure and ground state.", "The crystal lies 18 meV per atom above another structure of this formula, one from the Materials Project in space group Imma."]}, "run_times": {"this_property": ["r²SCAN single point with independent-particle optics (3 atoms, 1,400 k-points, 43 bands, k·p interpolation between the k-points): 28 s on 4 vCPUs (AMD EPYC)."]}}